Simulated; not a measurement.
{"formula": "Y3PtGa3Sn2", "space_group": "P-62m", "property": "optical response and colour of a metal", "method": {"name": "r²SCAN", "program": "dft", "known_error": "In our tests on 21 metals, its reflectance near 633 nm missed the measured one by 4 percentage points in the median, but by 19 to 28 in copper, TiN and AuAl₂, and in an earlier test by 38 in VN."}, "notes": ["The spectrum is that of independent particles, without local fields or spin–orbit coupling. The free electrons' damping isn't calculated, but taken as 0.1 eV. The transitions between bands are smeared by 0.1 eV, and their lifetimes, which would smooth peaks and dips, are left out.", "A reflectance is a flat surface's at normal incidence, and the colour is that of its mirror reflection in daylight. They and ε are means over polarisations. The film is free-standing and has that mean ε, and the sunlight is AM1.5G. The sphere is far smaller than the wavelength, and a value for a range is a mean over photon energy. The dip is the lowest clear local minimum from 390 to 750 nm, and its place is only rough.", "The lowest plasmon is taken as the first energy at which ε₁ rises through zero with an ε₂ under 2, or under 5 if that zero is sharp. The strongest peak of energy loss can lie far higher. Over 8 eV ε₁ often grazes zero, so the plasmon can be many eV wide, and another zero could have counted. Its energy hasn't been tested against measurement."], "values": {"unscreened_plasma_energy_of_free_electrons_eV": 3.68, "least_unscreened_plasma_energy_over_polarisations_eV": 3.53, "polarisation_of_plasmon_and_onset": "none, as they are those of the mean ε", "lowest_plasmon_eV": 14.17, "interband_onset_eV": null, "reflectance_percent": {"450 nm": 52, "550 nm": 56, "633 nm": 54, "650 nm": 54}, "permittivity_at_633_nm": {"ε1": 8.6, "ε2": 25}, "dip_in_reflectance": {"wavelength_nm": 400, "reflectance_percent": 50}, "interband_ε2": {"0.5 eV": 30, "0.75 eV": 19, "1 eV": 14, "1.25 eV": 18, "1.5 eV": 25, "2 eV": 25, "3 eV": 15, "5 eV": 7.1}, "colour_CIELAB": {"L*": 79, "a*": -3, "b*": 3, "C*": 4}, "sunlight_absorbed_by_an_opaque_piece_percent": 46, "daylight_through_a_10_nm_film_percent": 17, "width_of_hyperbolic_range_eV": 0.0, "absorption_of_a_small_sphere_in_water_um2_per_um3": {"400 to 700 nm": 12, "700 to 1350 nm": 4.4}, "mean_interband_ε2_from_800_to_2500_nm": 20}, "structure": {"cell": {"a": 7.3, "c": 4.323}, "sites": [["Y", "3f", 0.3914, 0, 0], ["Pt", "1a", 0, 0, 0], ["Ga", "3g", 0.7766, 0, 0.5], ["Sn", "2d", "1/3", "2/3", 0.5]], "relaxed_in": "r²SCAN", "starting_structure": "a calculated one from the Alexandria database"}, "ground_state": {"method": "r²SCAN", "program": "dft", "energy_above_hull_meV_per_atom": 87, "magnetic_order": "none"}, "notes_on_the_results": {"notes": ["The free electrons' plasma energy is 3.68 eV (3.7 across c and 3.5 along c). The mean ε₁ first rises through zero at 0.89 eV, but with an ε₂ of 17 that is too damped to count as a plasmon. The lowest zero that is sharp, or has little loss, is the plasmon at 14.17 eV.", "Up to 8 eV, the mean ε₂ of the transitions between bands has a local peak of 27 at 2.2 eV. It is already over 1 at 0.3 eV, the lowest energy that is looked at, so no onset is given. A clear window, in which it stays under 1 just above the plasmon, is looked for only where the plasmon lies under 5 eV.", "The absorption of a small sphere of it in water has no strong, clear peak between 0.5 and 5 eV, but rises to 75 μm² per μm³ by 5 eV. The sphere's plasmon needs ε₁ near −3.5 and a small ε₂.", "From 2.30 eV to 3.55 eV, ε₁ is negative for one polarisation and positive for another, and that is the widest of several such stretches. But to count as hyperbolic it has to be larger in size than ε₂ in both, and no such range is 0.05 eV wide. Within that stretch it comes nearest at 3.35 eV, where ε is −4.4 + 16i across c and 5.8 + 21i along c."]}, "run_times": {"this_property": ["r²SCAN single point with independent-particle optics (9 atoms, 360 k-points, 138 bands, k·p interpolation between the k-points): 76 s on 4 vCPUs (AMD EPYC)."]}}